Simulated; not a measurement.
{"series": "Ions by the loss of SH from Zn(SH)X, in the gas", "what_changes": "the ligand X", "about": "These values are gathered from the members' own records, and the series may have further members that aren't given here. A pair of members is compared in the methods that have both. The methods disagree on it if two put it in opposite orders, each by more than any stated margin, and it's otherwise too close to tell if one is within that margin. Signs are counted likewise. A percentage is null where the mean size is within the margin. Agreement between methods doesn't show that they're right.", "quantities": [{"quantity": "the threshold at 0 K of dissociative attachment, with the electron on what is lost, in eV", "methods_and_checks": ["A threshold is the least energy that an electron has to bring for the parts at rest, with no barrier or resonance calculated, and a negative one means that the step gives out energy. Single points in PySCF, in a triple-zeta basis with diffuse functions (quadruple zeta for CCSD(T)), on ωB97X-D3(BJ) structures, with a shared spin–orbit shift and, unless the value is vertical, zero-point energy. A member may never have been made. Each ion has the lowest form that any start reached. Other isomers weren't searched for, and may lie lower. Thresholds of attachment aren't checked against measurements."], "members": [{"member": "e⁻ + ZnH(SH) → ZnH + SH⁻ (X = H)", "ωB97M-V": 1.41, "PBE0-D3(BJ)": 1.41, "r²SCAN-D4": 1.39, "B2GP-PLYP-D3(BJ)": 1.44, "CCSD(T)": 1.5}, {"member": "e⁻ + ZnMe(SH) → ZnMe + SH⁻ (X = Me)", "ωB97M-V": 1.46, "PBE0-D3(BJ)": 1.46, "r²SCAN-D4": 1.44, "B2GP-PLYP-D3(BJ)": 1.47, "CCSD(T)": 1.53}, {"member": "e⁻ + ZnEt(SH) → ZnEt + SH⁻ (X = Et)", "ωB97M-V": 1.41, "PBE0-D3(BJ)": 1.4, "r²SCAN-D4": 1.38, "B2GP-PLYP-D3(BJ)": 1.42, "CCSD(T)": 1.47}, {"member": "e⁻ + Zn(SH)2 → Zn(SH) + SH⁻ (X = SH, sulfanyl)", "ωB97M-V": 1.33, "PBE0-D3(BJ)": 1.33, "r²SCAN-D4": 1.31, "B2GP-PLYP-D3(BJ)": 1.34, "CCSD(T)": 1.41}], "agreement": {"margin": 0.05, "all methods": {"on_each_member's_sign": {"agree": 4, "disagree": 0}, "on_each_pair's_order": {"agree": 3, "disagree": 0, "too_close_to_tell": 3}}, "PBE0-D3(BJ) against ωB97M-V": {"on_each_member's_sign": {"agree": 4, "disagree": 0}, "on_each_pair's_order": {"agree": 3, "disagree": 0, "too_close_to_tell": 3}, "mean_difference": -0.0025, "mean_absolute_difference_as_percent_of_the_mean_size": 0.2, "mean_absolute_difference_in_changes_between_members_as_percent_of_their_mean_size": 7.7}, "r²SCAN-D4 against ωB97M-V": {"on_each_member's_sign": {"agree": 4, "disagree": 0}, "on_each_pair's_order": {"agree": 3, "disagree": 0, "too_close_to_tell": 3}, "mean_difference": -0.0225, "mean_absolute_difference_as_percent_of_the_mean_size": 1.6, "mean_absolute_difference_in_changes_between_members_as_percent_of_their_mean_size": 7.7}, "B2GP-PLYP-D3(BJ) against ωB97M-V": {"on_each_member's_sign": {"agree": 4, "disagree": 0}, "on_each_pair's_order": {"agree": 3, "disagree": 0, "too_close_to_tell": 3}, "mean_difference": 0.015, "mean_absolute_difference_as_percent_of_the_mean_size": 1.1, "mean_absolute_difference_in_changes_between_members_as_percent_of_their_mean_size": 15.4}, "CCSD(T) against ωB97M-V": {"on_each_member's_sign": {"agree": 4, "disagree": 0}, "on_each_pair's_order": {"agree": 3, "disagree": 0, "too_close_to_tell": 3}, "mean_difference": 0.075, "mean_absolute_difference_as_percent_of_the_mean_size": 5.3, "mean_absolute_difference_in_changes_between_members_as_percent_of_their_mean_size": 25.6}}}, {"quantity": "the threshold at 0 K of dissociative ionisation, in eV", "methods_and_checks": ["A threshold is the least energy that an electron has to bring for the parts at rest, with no barrier or resonance calculated, and a negative one means that the step gives out energy. Single points in PySCF, in a triple-zeta basis with diffuse functions (quadruple zeta for CCSD(T)), on ωB97X-D3(BJ) structures, with a shared spin–orbit shift and, unless the value is vertical, zero-point energy. A member may never have been made. Each ion has the lowest form that any start reached. Other isomers weren't searched for, and may lie lower. The check that follows covers only the members that are marked as within it. On 16 measured thresholds of dissociative ionisation (of halomethanes, three hydrides and three carbonyls), ωB97M-V is off by a mean of 0.25 eV (2.1%), which passes the limit of 3% that was set beforehand, as do its trends."], "members": [{"member": "e⁻ + ZnH(SH) → ZnH⁺ + SH + 2 e⁻ (X = H)", "ωB97M-V": 11.5, "PBE0-D3(BJ)": 11.53, "r²SCAN-D4": 11.71, "B2GP-PLYP-D3(BJ)": 11.48, "CCSD(T)": 11.56}, {"member": "e⁻ + ZnMe(SH) → ZnMe⁺ + SH + 2 e⁻ (X = Me)", "ωB97M-V": 10.97, "PBE0-D3(BJ)": 10.95, "r²SCAN-D4": 11.09, "B2GP-PLYP-D3(BJ)": 10.88, "CCSD(T)": 11.01}, {"member": "e⁻ + ZnEt(SH) → ZnEt⁺ + SH + 2 e⁻ (X = Et)", "ωB97M-V": 10.65, "PBE0-D3(BJ)": 10.58, "r²SCAN-D4": 10.68, "B2GP-PLYP-D3(BJ)": 10.53, "CCSD(T)": 10.68}, {"member": "e⁻ + Zn(SH)2 → Zn(SH)⁺ + SH + 2 e⁻ (X = SH, sulfanyl)", "ωB97M-V": 11.71, "PBE0-D3(BJ)": 11.71, "r²SCAN-D4": 11.86, "B2GP-PLYP-D3(BJ)": 11.64, "CCSD(T)": 11.77}], "agreement": {"margin": 0.05, "all methods": {"on_each_member's_sign": {"agree": 4, "disagree": 0}, "on_each_pair's_order": {"agree": 6, "disagree": 0}}, "PBE0-D3(BJ) against ωB97M-V": {"on_each_member's_sign": {"agree": 4, "disagree": 0}, "on_each_pair's_order": {"agree": 6, "disagree": 0}, "mean_difference": -0.015, "mean_absolute_difference_as_percent_of_the_mean_size": 0.3, "mean_absolute_difference_in_changes_between_members_as_percent_of_their_mean_size": 8.6}, "r²SCAN-D4 against ωB97M-V": {"on_each_member's_sign": {"agree": 4, "disagree": 0}, "on_each_pair's_order": {"agree": 6, "disagree": 0}, "mean_difference": 0.127, "mean_absolute_difference_as_percent_of_the_mean_size": 1.1, "mean_absolute_difference_in_changes_between_members_as_percent_of_their_mean_size": 15.4}, "B2GP-PLYP-D3(BJ) against ωB97M-V": {"on_each_member's_sign": {"agree": 4, "disagree": 0}, "on_each_pair's_order": {"agree": 6, "disagree": 0}, "mean_difference": -0.075, "mean_absolute_difference_as_percent_of_the_mean_size": 0.7, "mean_absolute_difference_in_changes_between_members_as_percent_of_their_mean_size": 8.6}, "CCSD(T) against ωB97M-V": {"on_each_member's_sign": {"agree": 4, "disagree": 0}, "on_each_pair's_order": {"agree": 6, "disagree": 0}, "mean_difference": 0.0475, "mean_absolute_difference_as_percent_of_the_mean_size": 0.4, "mean_absolute_difference_in_changes_between_members_as_percent_of_their_mean_size": 3.0}}}, {"quantity": "the threshold at 0 K of dissociative attachment, with the electron on what remains, in eV", "methods_and_checks": ["A threshold is the least energy that an electron has to bring for the parts at rest, with no barrier or resonance calculated, and a negative one means that the step gives out energy. Single points in PySCF, in a triple-zeta basis with diffuse functions (quadruple zeta for CCSD(T)), on ωB97X-D3(BJ) structures, with a shared spin–orbit shift and, unless the value is vertical, zero-point energy. A member may never have been made. Each ion has the lowest form that any start reached. Other isomers weren't searched for, and may lie lower. Thresholds of attachment aren't checked against measurements."], "members": [{"member": "e⁻ + ZnH(SH) → ZnH⁻ + SH (X = H)", "ωB97M-V": 2.86, "PBE0-D3(BJ)": 2.84, "r²SCAN-D4": 2.86, "B2GP-PLYP-D3(BJ)": 2.89, "CCSD(T)": 2.89}, {"member": "e⁻ + ZnMe(SH) → ZnMe⁻ + SH (X = Me)", "ωB97M-V": 2.91, "PBE0-D3(BJ)": 2.9, "r²SCAN-D4": 2.92, "B2GP-PLYP-D3(BJ)": 2.88, "CCSD(T)": 2.92}, {"member": "e⁻ + ZnEt(SH) → ZnEt⁻ + SH (X = Et)", "ωB97M-V": 2.89, "PBE0-D3(BJ)": 2.89, "r²SCAN-D4": 2.9, "B2GP-PLYP-D3(BJ)": 2.88, "CCSD(T)": 2.9}, {"member": "e⁻ + Zn(SH)2 → Zn(SH)⁻ + SH (X = SH, sulfanyl)", "ωB97M-V": 1.83, "PBE0-D3(BJ)": 1.85, "r²SCAN-D4": 1.87, "B2GP-PLYP-D3(BJ)": 1.81, "CCSD(T)": 1.87}], "agreement": {"margin": 0.05, "all methods": {"on_each_member's_sign": {"agree": 4, "disagree": 0}, "on_each_pair's_order": {"agree": 3, "disagree": 0, "too_close_to_tell": 3}}, "PBE0-D3(BJ) against ωB97M-V": {"on_each_member's_sign": {"agree": 4, "disagree": 0}, "on_each_pair's_order": {"agree": 3, "disagree": 0, "too_close_to_tell": 3}, "mean_difference": -0.0025, "mean_absolute_difference_as_percent_of_the_mean_size": 0.5, "mean_absolute_difference_in_changes_between_members_as_percent_of_their_mean_size": 4.0}, "r²SCAN-D4 against ωB97M-V": {"on_each_member's_sign": {"agree": 4, "disagree": 0}, "on_each_pair's_order": {"agree": 3, "disagree": 0, "too_close_to_tell": 3}, "mean_difference": 0.015, "mean_absolute_difference_as_percent_of_the_mean_size": 0.6, "mean_absolute_difference_in_changes_between_members_as_percent_of_their_mean_size": 3.7}, "B2GP-PLYP-D3(BJ) against ωB97M-V": {"on_each_member's_sign": {"agree": 4, "disagree": 0}, "on_each_pair's_order": {"agree": 3, "disagree": 0, "too_close_to_tell": 3}, "mean_difference": -0.0075, "mean_absolute_difference_as_percent_of_the_mean_size": 0.9, "mean_absolute_difference_in_changes_between_members_as_percent_of_their_mean_size": 5.8}, "CCSD(T) against ωB97M-V": {"on_each_member's_sign": {"agree": 4, "disagree": 0}, "on_each_pair's_order": {"agree": 3, "disagree": 0, "too_close_to_tell": 3}, "mean_difference": 0.0225, "mean_absolute_difference_as_percent_of_the_mean_size": 0.9, "mean_absolute_difference_in_changes_between_members_as_percent_of_their_mean_size": 3.4}}}]}